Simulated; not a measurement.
{"molecule": "Si(OH)(OtBu)2", "what": "The cross section and rate for the ionisation of bis(tert-butoxo)(hydroxo)silicon by electrons, with its polarisability, in the gas", "formula": "C8H19O3Si", "ligands": {"OH": "hydroxo", "OtBu": "tert-butoxo"}, "about": "Each species is calculated as one molecule in vacuum, in its lowest form found. Molecules are chosen to fill series, and some have never been made.", "series": ["The ions of M(OH)(OtBu)2, in the gas", "The ions of Si(OH)X2, in the gas", "The ions of Si(OH)₃₋ₙ(OtBu)ₙ, in the gas", "The ions of Si(OH)(OtBu)ₙ, in the gas"], "method": {"structure": "The lowest form found of the neutral, a doublet, from starts that the learned potential OrbMol-v2 proposed. It was relaxed in ωB97X-D3(BJ), in PySCF.", "cross_section": "The binary-encounter-Bethe (BEB) model of Kim and Rudd (Phys. Rev. A 50, 3954), a formula with no fitted constant, on the binding and kinetic energies of Hartree–Fock orbitals from PySCF 2.15.1. Those are in def2-TZVP. The level with the largest share (97%) of the orbital that ωB97X-D3(BJ)'s ion lacks is moved to ωB97M-V's vertical ionisation energy, as is any that lies above that, and the others keep Hartree–Fock's energies, which are often too deep. The rates depend strongly on those levels, so they're rougher than the peak. It's the total over all the ions that a collision gives, but leaves out excitation followed by autoionisation. Orbitals of like energies are listed together. Atoms beyond Ne have that basis uncontracted, and SBKJC core potentials, after Huo and Kim (Chem. Phys. Lett. 319, 576). Ionisation from those cores is left out.", "on_G₀W₀'s_levels": "The same sum, on ωB97X-D3(BJ)'s orbitals in that basis, with their binding energies from PySCF's G₀W₀ (density-fitted, by analytic continuation), and with no level moved. Each estimates a band of the photoelectron spectrum, without spin–orbit coupling, though beyond about 20 eV a real band often breaks up into satellites. Levels that DFT puts deeper than 40 eV only keep DFT's energies, and are marked so. A level's make-up is Löwdin's, in the free atoms' orbitals. Each spin has levels of its own, which only roughly stand for the ion's multiplets.", "dipole_and_polarisability": "ωB97M-V without its VV10 term, in PySCF, with all electrons in x2c-TZVPPall and diffuse functions. The polarisability is the electronic part alone, from the dipole in small static fields."}, "checks_against_measurements": ["On 13 measured peak cross sections of main-group molecules (etchants, CO2 and halides of Si, Ga, Ge and Sn), BEB on Hartree–Fock's levels is off by a mean of 1.54 Å² (20.6%), and it misses the limits that were set beforehand (20% in values, 50% in their differences, and 85% of those with the right sign). Its mean signed error is -9.8%, and its largest is 3.71 Å². Its differences between related molecules are 38% off, and 10 of the 11 that are clearly not zero have the right sign. On those 13, BEB on G₀W₀'s levels is off by 22.7%, and misses the limits too. On 7 more (alcohols, oxides of nitrogen and C2H2), which are too few to judge, the two are off by 12.5% and 20.6%, or 16.1% and 19.5% with a rough value for SiMe4.", "The rates, and the cross sections away from the peak, aren't checked.", "On 240 measured photoelectron bands up to 20 eV, of 50 small closed-shell molecules with no metal (matched in order), G₀W₀ is off by a mean of 0.24 eV (1.6%) and at most 1.0 eV, which passes the limit of 3% that was set beforehand. On 58 measured first bands of closed shells, many with heavy atoms, G₀W₀ is off by a mean of 0.15 eV (1.3%) and at most 0.5 eV, which passes the limit of 3% that was set beforehand. Radicals' aren't checked.", "On 16 measured polarisabilities (of hydrides, halides, three metallocenes and OsO4), ωB97M-V is off by a mean of 0.31 Å³ (3.6%), which passes the limit of 6% that was set beforehand, as do its trends. It had no case like this one, so this counts as unchecked."], "vertical_ionisation_energy_eV": {"ωB97M-V": 7.13, "PBE0-D3(BJ)": 7.26, "r²SCAN-D4": 7.18, "B2GP-PLYP-D3(BJ)": 7.18}, "Hartree–Fock_orbitals_[binding_eV,kinetic_eV,electrons]": [[8.8, 33.2, 1, "moved to the ionisation energy"], [11.8, 49.1, 3], [12.1, 46.3, 2], [12.3, 43.1, 3], [13.5, 47.3, 2], [13.7, 37.8, 5], [13.9, 29.5, 2], [13.9, 35.6, 4], [14.2, 40.2, 2], [14.5, 37.0, 3], [15.1, 31.5, 5], [15.2, 40.2, 2], [15.4, 35.4, 2], [16.0, 37.5, 1], [16.8, 32.6, 6], [17.1, 34.9, 2], [17.6, 35.8, 2], [18.0, 38.3, 2], [19.4, 45.9, 2], [20.8, 43.3, 2], [21.7, 40.8, 2], [25.4, 34.9, 8], [28.9, 40.3, 4], [36.2, 70.3, 4], [37.0, 65.2, 2], [305.6, 435.9, 16], [559.0, 794.4, 6]], "BEB_cross_section_Å²": {"8 eV": 0.125, "10 eV": 0.416, "12 eV": 0.681, "15 eV": 2.27, "20 eV": 7.86, "30 eV": 17.0, "50 eV": 25.2, "70 eV": 27.4, "100 eV": 27.2, "200 eV": 22.1, "500 eV": 13.2, "1000 eV": 8.05}, "its_peak": {"eV": 80, "Å²": 27.6}, "BEB_rate_coefficient_for_Maxwellian_electrons_m³_per_s": {"kT = 2 eV": {"value": 6e-16, "with_the_methods'_highest_and_lowest_ionisation_energies": [5.7e-16, 6e-16]}, "kT = 3 eV": {"value": 4.3e-15, "with_the_methods'_highest_and_lowest_ionisation_energies": [4.1e-15, 4.3e-15]}, "kT = 5 eV": {"value": 2.9e-14, "with_the_methods'_highest_and_lowest_ionisation_energies": [2.9e-14, 2.9e-14]}, "kT = 10 eV": {"value": 1.7e-13, "with_the_methods'_highest_and_lowest_ionisation_energies": [1.7e-13, 1.7e-13]}}, "on_G₀W₀'s_levels": {"G₀W₀_levels_[binding_eV,kinetic_eV,electrons,make-up]": [[7.6, 36.1, 1, "30% O 2p, 30% Si 3p"], [10.4, 55.7, 2, "60% O 2p, 30% C 2p"], [10.7, 52.7, 2, "48% O 2p, 38% C 2p"], [11.0, 51.7, 1, "47% O 2p, 37% C 2p"], [11.2, 49.5, 3, "43% C 2p, 40% O 2p"], [12.2, 50.6, 2, "57% O 2p, 27% C 2p"], [12.6, 38.6, 6, "48% C 2p, 27% H 1s"], [12.9, 38.4, 2, "38% C 2p, 29% O 2p"], [13.1, 29.9, 2, "56% C 2p, 40% H 1s"], [13.1, 34.3, 2, "49% C 2p, 34% H 1s"], [13.3, 41.7, 2, "36% O 2p, 34% C 2p"], [13.6, 37.2, 2, "46% C 2p, 28% H 1s"], [13.9, 39.0, 2, "37% C 2p, 32% O 2p"], [14.1, 30.8, 6, "53% C 2p, 30% H 1s"], [14.5, 32.1, 2, "44% C 2p, 24% H 1s"], [15.5, 31.6, 8, "59% C 2p, 21% H 1s"], [16.3, 35.7, 3, "51% C 2p"], [16.5, 37.4, 1, "45% C 2p, 23% O 2p"], [17.8, 47.0, 2, "56% O 2p"], [18.7, 45.2, 2, "30% O 2p, 21% C 2s"], [19.6, 41.5, 2, "42% O 2p"], [22.5, 35.7, 8, "47% C 2s, 32% H 1s"], [25.0, 42.0, 4, "53% C 2s"], [30.7, 70.3, 4, "67% O 2s"], [31.3, 64.5, 2, "62% O 2s"], [279.7, 435.5, 16, "99% C 1s", "DFT's"], [522.7, 793.8, 6, "100% O 1s", "DFT's"]], "BEB_cross_section_Å²": {"8 eV": 0.0428, "10 eV": 0.282, "12 eV": 0.861, "15 eV": 3.56, "20 eV": 10.5, "30 eV": 20.8, "50 eV": 29.5, "70 eV": 31.6, "100 eV": 31.0, "200 eV": 24.9, "500 eV": 14.7, "1000 eV": 8.94}, "its_peak": {"eV": 77, "Å²": 31.7}, "BEB_rate_coefficient_for_Maxwellian_electrons_m³_per_s": {"kT = 2 eV": 6.7e-16, "kT = 3 eV": 5.4e-15, "kT = 5 eV": 3.7e-14, "kT = 10 eV": 2.1e-13}, "agreement": "Its first level, at 7.62 eV, is 7% above ωB97M-V's vertical ionisation energy. Its peak is 15% above that on Hartree–Fock's levels, and its rate at kT = 3 eV is 27% above theirs."}, "in_ωB97M-V": {"dipole_moment_D": 0.78, "mean_polarisability_Å³": 20.8}, "atoms_in_ωB97X-D3(BJ)_Å": "Si 0.000 0.000 0.000; O -0.694 -0.808 -1.269; H -1.002 -1.701 -1.083; C -0.031 2.124 -2.779; C 0.983 2.036 -1.638; C 1.503 3.421 -1.258; C 2.142 1.107 -2.008; O 0.299 1.540 -0.471; H -0.429 1.127 -3.016; H -0.871 2.773 -2.488; H 0.439 2.544 -3.683; H 0.667 4.068 -0.950; H 2.016 3.894 -2.110; H 2.212 3.347 -0.419; H 2.838 1.003 -1.160; H 2.698 1.512 -2.867; H 1.770 0.108 -2.283; C -1.907 0.029 3.451; C -1.098 0.823 2.427; C -1.782 2.151 2.097; C 0.329 1.055 2.930; O -1.082 0.021 1.229; H -2.916 -0.173 3.062; H -2.000 0.590 4.394; H -1.417 -0.934 3.661; H -2.796 1.967 1.712; H -1.211 2.693 1.330; H -1.857 2.781 2.998; H 0.914 1.629 2.194; H 0.835 0.094 3.110; H 0.314 1.622 3.873", "run_times": ["ωB97X-D3(BJ) relaxations of a neutral species, with its vibrations, and its single points in four functionals and with spin–orbit coupling, and its ions at that structure, its Hartree–Fock orbitals and its dipole in small fields, in PySCF (31 atoms): 3,042 s on 16 vCPUs (AMD EPYC).", "ωB97X-D3(BJ) single points of a neutral and its cation, with the neutral's Hartree–Fock orbitals and G0W0 levels, in PySCF (31 atoms): 659 s on 16 vCPUs (Intel Xeon)."]}